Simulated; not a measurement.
{"formula": "YNb3S6", "space_group": "P6_3/mcm", "property": "band gap under pressure", "method": {"name": "r²SCAN, from cells of slightly less and more volume with the shape and atoms relaxed, at 0 K", "program": "dft", "known_error": "In our tests of r²SCAN on nine mostly stiff crystals without moments, the gap's dE/d ln V was on average 1.0 eV from the measured one and its dE/dP 7 meV per GPa, though a soft crystal's error per GPa can be many times that."}, "caution": "Some of these results are doubtful; see the notes after them.", "values": {"gap_slope_with_pressure_meV_per_GPa": 5.6, "gap_slope_with_log_volume_eV": -0.51, "least_direct_gap_slope_with_log_volume_eV": -1.48, "hydrostatic_bulk_modulus_GPa": 91.4}, "structure": {"cell": {"a": 5.821, "c": 13.78}, "sites": [["Y", "2b", 0, 0, 0], ["Nb", "2a", 0, 0, 0.25], ["Nb", "4c", "1/3", "2/3", 0.25], ["S", "12k", 0.3374, 0, 0.136]], "relaxed_in": "r²SCAN", "starting_structure": "a guess, made by putting other elements into another crystal's structure, and relaxing or resizing it with learned potentials"}, "ground_state": {"method": "r²SCAN", "program": "dft", "energy_above_hull_meV_per_atom": 0, "band_gap_eV": 0.52, "magnetic_order": "none"}, "notes_on_the_results": {"notes": ["With 2% less and more volume (steps of 0.02 in ln V), and the shape and atoms relaxed, the pressure changes by +1.90 and −1.75 GPa, which is a bulk modulus of 91.4 GPa. Each 1% of volume changes a by 0.29% and c by 0.41%.", "The r²SCAN gap changes by +10 meV when squeezed and by −11 meV when stretched, so dE/d ln V is −0.51 eV and dE/dP is 5.6 meV per GPa.", "The least direct gap changes by +29 meV when squeezed and by −30 meV when stretched, so its dE/d ln V is −1.48 eV and its dE/dP is 16.2 meV per GPa.", "A slope of under 1 eV in the volume is within the method's error, so even its sign is unsure.", "The remaining notes are on the crystal's structure and ground state.", "At its size, the gap in r²SCAN is typically 20 to 40% too narrow, by our tests, and can be under half the real one."]}, "run_times": {"this_property": ["r²SCAN relaxation in a fixed cell, 5 runs (20 atoms, 147 k-points): from 8 s (1 step) to 12 s (3 steps) on 16 vCPUs (AMD EPYC), summing to 50 s.", "r²SCAN single point with band energies, 3 runs (20 atoms, 81 k-points, bands at 35 k-points): 9 to 12 s each on 16 vCPUs (AMD EPYC), summing to 32 s.", "Together these used 22 vCPU-minutes."]}}